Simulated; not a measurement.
{"material": "Fm-3m Rh(110) on P-6m2 WC(10-10)", "family": "joints between two conductors", "design": {"substrate": "WC", "film": "Rh", "fit": 1}, "method": "One abrupt interface between two stoichiometric slabs in vacuum, at 0 K, with the film strained to the substrate. Indices are on the axes of each space group's standard setting. Each crystal was relaxed beforehand in r²SCAN+rVV10 in VASP. The learned potential PET-MAD ranked its faces and endings, and with D3 chose the arrangement, and but for magnetic metals and some other magnets set the film's thinning and inner displacements and each slab's far face, which DFT holds as they are. r²SCAN+rVV10 in our DFT code (PAW, 480 eV, dipole correction) relaxed up to 6 Å on each side of the interface, and the same atoms of each slab alone, for up to three pairs of endings. The values are those of the pair with the highest work of separation less the cost of its two cuts, which is the potential's less what the bare slabs gain in DFT.", "check_against_measurements": {"summary": "The works were compared with published values for 30 pairs. The 6 pairs of solid elements, whose values rest on estimated surface energies, were 0.27 J/m² off (root mean square), but the 24 of a metal on a carbide, nitride or boride, mostly measured as liquid drops and then raised by 28% (the median by which the solid metals' calculated surface energies exceed their liquids' measured surface tensions), were 1.3 J/m² too high on average, and their differences hardly beat predicting none (1.15 against 1.26 J/m²). The work functions of 41 faces, nearly all of elements, were 0.31 eV off, and 0.11 eV too low on average. Works between other compounds, and the distance, are unchecked. About a fifth of the library was added after this comparison: most of its magnets, ordered alloys and semimetals, every crystal of over 24 atoms, and those with Pr, Nd or a noble gas.", "properties": {"work of separation": {"bar": "missed, with an error in a change of 1.18 J/m², against a bar of 0.45 and 1.44 for predicting no change", "least_change_taken_as_resolved": "1.45 J/m²"}, "contact potential": {"bar": "missed, with an error in a change of 0.41 eV, against a bar of 0.30 and 0.82 for predicting no change", "least_change_taken_as_resolved": "0.45 eV"}}}, "warnings": ["Nothing tests how far the two crystals would react in time, or whether this interface could be grown. Other faces, endings or oxygen contents can give very different values."], "substrate": {"formula": "WC", "space_group": "P-6m2", "lattice_lengths_A": [2.905, 2.905, 2.833], "face": "(10-10)", "cells_in_the_ending": 1, "outer_planes_before_relaxing": "C, W at 0.8 Å, C at 2.5 Å", "on_the_relaxed_bare_face": "each element's outermost atom lies at a depth of 0.0 Å for C and 0.6 Å for W", "bare_work_function_eV": 5.45}, "film": {"formula": "Rh", "space_group": "Fm-3m", "lattice_lengths_A": [3.795, 3.795, 3.795], "face": "(110)", "cells_in_the_ending": 1, "outer_planes_before_relaxing": "Rh, Rh at 1.3 Å, Rh at 2.7 Å", "note": "The lattice lengths are the unstrained crystal's, and the bare levels the strained film's.", "bare_work_function_eV": 4.65}, "fit": "5 cells of Rh(110) on 6 of WC(10-10), with [1-1-1] along [1-216], in 49.4 Å² and 105 atoms; the film is strained by +0.9% and −3.9% in the plane and +0.9% along its normal", "values": {"work_of_separation_J_per_m2": 4.67, "shortest_distance_across_A": 1.95, "contact_potential_eV": -0.8}, "standard_errors": {}, "definitions": {"work_of_separation_J_per_m2": "The energy to part the interface into two relaxed slabs, with the film still strained.", "shortest_distance_across_A": "The shortest distance between an atom of the substrate and one of the film.", "contact_potential_eV": "The film's work function less the substrate's, on the bare faces that join."}, "search": ["the learned potential PET-MAD, with D3's dispersion, relaxed 32 placings, and has a work of separation of 4.30 J/m² for this one", "WC ends, before relaxing and in one cell of its face, in C, W at 0.8 Å, C at 2.5 Å"], "other_endings": [], "bonding": "shortest distance across 1.95 Å (Rh–C, the film's atom first); contacts within 1.17 times their covalent radii and 0.7 Å of both atoms' shortest: Rh–C 12.2 per nm² at 1.95–2.12 Å, Rh–W 8.1 per nm² at 2.64–2.79 Å", "structure": {"cell_A": [[5.666, 2.905, 0.0], [-5.666, 5.81, 0.0], [0.0, 0.0, 38.4]], "symbols": "W C W C W C W C W C W C W C W C W C W C W C W C W C W C W C W C W C W C W C W C W C W C W C W C W C W C W C W C W C W C Rh Rh Rh Rh Rh Rh Rh Rh Rh Rh Rh Rh Rh Rh Rh Rh Rh Rh Rh Rh Rh Rh Rh Rh Rh Rh Rh Rh Rh Rh Rh Rh Rh Rh Rh Rh Rh Rh Rh Rh Rh Rh Rh Rh Rh", "substrate_atoms": 60, "positions_from_the_learned_potential_A": [[2.83, 5.81, 7.62], [-1.42, 4.36, 8.35], [-2.83, 4.36, 10.05], [-1.42, 2.9, 10.91], [-2.83, 2.9, 12.58], [-1.42, 4.36, 13.42], [-2.83, 4.36, 15.11], [-1.43, 2.9, 15.93], [2.84, 5.8, 17.65], [-1.47, 4.36, 18.4], [-2.84, 5.81, 7.62], [-1.42, 7.26, 8.35], [2.83, 1.45, 10.05], [-1.42, 5.81, 10.91], [-2.83, 5.81, 12.58], [-1.42, 7.26, 13.42], [2.84, 1.46, 15.11], [-1.42, 5.81, 15.96], [-2.83, 5.82, 17.65], [-1.38, 7.3, 18.36], [5.66, 2.9, 7.62], [1.41, 1.45, 8.35], [-0.0, 1.45, 10.05], [-4.25, 5.81, 10.91], [-0.0, 0.0, 12.58], [1.42, 1.45, 13.42], [0.0, 1.45, 15.1], [-4.23, 5.81, 15.93], [-5.64, 5.81, 17.6], [1.38, 1.49, 18.38], [-0.0, 2.9, 7.62], [1.41, 4.36, 8.35], [-0.0, 4.36, 10.05], [1.41, 2.9, 10.91], [-0.0, 2.9, 12.58], [1.42, 4.36, 13.42], [-0.0, 4.36, 15.12], [1.42, 2.91, 15.93], [-0.02, 2.9, 17.6], [1.39, 4.32, 18.34], [-0.0, 5.81, 7.62], [1.41, 7.26, 8.35], [-0.0, 7.26, 10.05], [1.41, 5.81, 10.91], [-0.0, 5.81, 12.58], [-4.25, 4.36, 13.42], [0.01, 7.26, 15.12], [1.42, 5.81, 15.96], [0.0, 5.81, 17.71], [-4.19, 4.35, 18.4], [2.83, 2.9, 7.62], [4.25, 4.36, 8.35], [2.83, 4.36, 10.05], [4.24, 2.9, 10.91], [2.83, 2.9, 12.58], [-1.42, 1.45, 13.42], [2.83, 4.35, 15.11], [4.25, 2.9, 15.94], [2.84, 2.9, 17.68], [-1.37, 1.42, 18.38], [1.7, 4.92, 30.78], [-0.57, 4.63, 29.56], [0.57, 2.6, 28.19], [-0.57, 4.63, 26.82], [1.7, 4.93, 25.52], [-0.56, 4.63, 24.15], [1.71, 4.92, 22.82], [-0.56, 4.62, 21.47], [1.68, 4.95, 20.17], [-1.7, 6.66, 30.78], [-3.97, 6.37, 29.56], [-2.83, 4.34, 28.19], [-3.97, 6.38, 26.82], [-1.7, 6.67, 25.52], [-3.97, 6.37, 24.16], [-1.71, 6.67, 22.82], [-3.97, 6.34, 21.47], [-1.67, 6.63, 20.17], [0.57, 2.6, 30.78], [-1.7, 2.31, 29.56], [5.1, 3.18, 28.19], [-1.7, 2.31, 26.82], [0.56, 2.6, 25.52], [-1.7, 2.31, 24.17], [0.57, 2.59, 22.78], [-1.7, 2.34, 21.48], [0.75, 2.47, 20.08], [-2.83, 4.34, 30.78], [0.57, 6.95, 29.56], [1.7, 4.92, 28.19], [0.57, 6.96, 26.82], [-2.83, 4.34, 25.52], [0.56, 6.96, 24.15], [-2.83, 4.34, 22.76], [0.56, 6.96, 21.47], [-2.84, 4.35, 19.99], [5.1, 3.18, 30.78], [2.83, 2.89, 29.56], [-1.7, 6.67, 28.19], [2.83, 2.89, 26.82], [5.1, 3.18, 25.52], [2.83, 2.89, 24.17], [5.1, 3.18, 22.78], [2.83, 2.89, 21.5], [4.9, 3.3, 20.07]], "relaxed_positions_A": [[2.83, 5.81, 7.62], [-1.42, 4.36, 8.35], [-2.83, 4.36, 10.05], [-1.42, 2.9, 10.91], [-2.83, 2.9, 12.58], [-1.42, 4.36, 13.42], [-2.83, 4.36, 15.1], [-1.43, 2.9, 15.93], [2.84, 5.8, 17.62], [-1.48, 4.36, 18.36], [-2.84, 5.81, 7.62], [-1.42, 7.26, 8.35], [2.83, 1.45, 10.05], [-1.42, 5.81, 10.91], [-2.83, 5.81, 12.58], [-1.42, 7.26, 13.42], [2.84, 1.46, 15.1], [-1.41, 5.81, 15.95], [-2.84, 5.82, 17.63], [-1.39, 7.29, 18.34], [5.66, 2.9, 7.62], [1.41, 1.45, 8.35], [-0.0, 1.45, 10.05], [-4.25, 5.81, 10.91], [0.0, 0.0, 12.58], [1.42, 1.45, 13.42], [0.0, 1.45, 15.09], [-4.23, 5.82, 15.93], [-5.65, 5.82, 17.59], [1.37, 1.51, 18.37], [-0.0, 2.9, 7.62], [1.41, 4.36, 8.35], [-0.0, 4.36, 10.05], [1.41, 2.9, 10.91], [0.0, 2.9, 12.58], [1.42, 4.36, 13.42], [-0.0, 4.36, 15.11], [1.42, 2.91, 15.93], [-0.01, 2.9, 17.59], [1.39, 4.34, 18.32], [-0.0, 5.81, 7.62], [1.41, 7.26, 8.35], [-0.0, 7.26, 10.05], [1.41, 5.81, 10.91], [0.0, 5.81, 12.58], [-4.25, 4.36, 13.42], [0.0, 7.26, 15.11], [1.41, 5.81, 15.95], [0.0, 5.81, 17.67], [-4.19, 4.36, 18.36], [2.83, 2.9, 7.62], [4.25, 4.36, 8.35], [2.83, 4.36, 10.05], [4.24, 2.9, 10.91], [2.83, 2.9, 12.58], [-1.42, 1.45, 13.42], [2.83, 4.35, 15.1], [4.25, 2.9, 15.93], [2.83, 2.91, 17.63], [-1.37, 1.4, 18.37], [1.7, 4.92, 30.77], [-0.57, 4.63, 29.55], [0.56, 2.6, 28.18], [-0.57, 4.63, 26.81], [1.69, 4.92, 25.51], [-0.57, 4.62, 24.13], [1.69, 4.92, 22.81], [-0.56, 4.62, 21.44], [1.68, 4.93, 20.15], [-1.7, 6.66, 30.77], [-3.97, 6.37, 29.55], [-2.84, 4.34, 28.18], [-3.97, 6.37, 26.81], [-1.71, 6.66, 25.51], [-3.97, 6.37, 24.14], [-1.71, 6.66, 22.81], [-3.97, 6.35, 21.45], [-1.69, 6.65, 20.16], [0.56, 2.59, 30.77], [-1.71, 2.3, 29.55], [5.09, 3.18, 28.18], [-1.71, 2.3, 26.81], [0.56, 2.6, 25.51], [-1.71, 2.31, 24.14], [0.56, 2.59, 22.78], [-1.71, 2.33, 21.45], [0.72, 2.48, 20.09], [-2.84, 4.33, 30.77], [0.56, 6.95, 29.55], [1.69, 4.92, 28.18], [0.56, 6.95, 26.81], [-2.84, 4.34, 25.51], [0.56, 6.96, 24.13], [-2.84, 4.34, 22.76], [0.56, 6.96, 21.44], [-2.84, 4.35, 19.99], [5.1, 3.17, 30.77], [2.83, 2.88, 29.55], [-1.7, 6.66, 28.18], [2.83, 2.89, 26.81], [5.09, 3.18, 25.51], [2.83, 2.89, 24.14], [5.1, 3.18, 22.78], [2.82, 2.89, 21.48], [4.92, 3.29, 20.08]], "largest_force_eV_per_A": 0.042}, "run_times": ["structure search with the learned potential PET-MAD and D3 (105 atoms): 138 s on 16 vCPUs (AMD EPYC).", "r²SCAN+rVV10 relaxation of a slab in our DFT code, 3 runs (45 to 105 atoms): 43 to 208 s each on 16 vCPUs (AMD EPYC).", "r²SCAN+rVV10 single point of a slab in our DFT code, 3 runs (45 to 105 atoms): 19 to 192 s each on 16 vCPUs (AMD EPYC)."]}